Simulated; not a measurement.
{"material": "BeO with Mg on 41.7% of the cation sites, stress-free", "series": ["Wurtzites with 20 Mg on cation sites, in a cell of 48 formula units, stress-free: the host changes", "BeO with n Mg on cation sites, in a cell of 48 formula units, stress-free: the number n changes"], "method": "Plane-wave PAW DFT in our DFT code, with static nuclei, in a neutral periodic cell of 48 formula units, Be28Mg20O48. Structures were searched with the learned potential PET-MAD, which also proposed the steps, and relaxed on r²SCAN+rVV10's forces at the k-point (¼, ¼, ¼). Values in r²SCAN, PBEsol and LDA are each relaxed again in that functional, on its own lattice, and HSE06's are single points on the r²SCAN+rVV10 structures. Energies, gaps and charges are taken on four k-points that include Γ, after a search for lower electronic states, which also tries spin in the main method, and in the others if the gap is narrow. A gap is between the last filled and the first empty level there, a defect's included. The smooth cutoff is centred at 570 eV, or 510 eV in HSE06. The cell's size and c/a are free, and it keeps its hexagonal shape. The cations are in one fixed quasi-random arrangement. Coordinations are Hoppe's effective ones, with their weighted bond lengths. The dopants' and vacancies' sites aren't searched again in the reversed state, so it can differ in energy. Uniform reversal is a climbing elastic band on which the columns of atoms along c are held in step. The atoms are otherwise free. A barrier is its top over the starting state. That top wasn't tested for a second unstable direction, so a lower way may lie beside it. The polarisation is half the charge that a reversal moves along c, by Berry phases. Those phases, and the images' and the reversed state's energies, are at (¼, ¼, ¼). The steepest slope is the field along c at which the band's own path would run downhill throughout. Nothing is relaxed in a field, so it only estimates the intrinsic coercive field. Real films switch by nuclei and moving walls, at lower fields. The free path holds no atoms, and its barrier depends on the cell's size. It was searched with PET-MAD, on which its way between the saddles rests. The other methods have only the saddle that is highest in the main one.", "known_errors": ["The checks against measurements give mean differences, for r²SCAN+rVV10 unless another method is named. Our marks were set beforehand. A value's is in brackets, and changes between compositions or stresses have to be within 50% of their size, with 80% going the right way.", "The polarisation, against the remanent one of AlScN, AlBN, AlYN, AlGdN, GaScN and ZnMgO films: 7% off on 15 values (mark 10%); the changes are 37% off; 6 of 6 go the right way. This met our marks.", "The steepest slope of a uniform reversal's energy against its polarisation, in stress-free cells, against alloy films' coercive fields: 4.0 times as large on 9 values (mark 50%). This missed our marks. In clamped AlScN it's 6 times. Films switch by nuclei and moving walls.", "That slope's relative changes, against those of coercive fields: the changes are 39% off; 12 of 14 go the right way. This met our marks.", "Barriers have no measured values. Other dopants weren't checked, nor the effects of vacancies.", "VASP's r²SCAN+rVV10 differs by 1% on 6 barriers (of 228 meV per formula unit on average).", "In undoped crystals, on 24 barriers (of 409 meV per formula unit on average), the differences from the RPA are 3% for r²SCAN+rVV10, 4% for r²SCAN, 8% for PBEsol, 4% for LDA and 2% for HSE06.", "The free path is searched twice, the second time harder, and the lower sound one is kept. ", "Our DFT code warns that the Berry phases' mesh is coarse, but 2×2×4 k-points changed 7 polarisations by 0.2% at most.", "Another quasi-random arrangement of the dopants changed 12 uniform barriers by 4% on average, and 19 meV per formula unit at most."], "doubts": ["Some of these results are doubtful; see the notes after them."], "starting_state": {"r²SCAN+rVV10": {"a_A": 2.967, "c_A": 4.58, "c_over_a": 1.544, "mean_u": 0.3883, "least_and_most_buckling_of_a_column_A": [0.27, 0.74], "volume_per_cation_site_A3": 17.46, "by_element": {"Be": {"coordination": 3.8, "bond_A": 1.666, "bader_charge_e": 1.76}, "Mg": {"coordination": 4.0, "bond_A": 1.937, "bader_charge_e": 1.73}, "O": {"coordination": 3.2, "bond_A": 1.724, "bader_charge_e": -1.75}}}, "gap_eV": {"r²SCAN+rVV10": 5.49, "HSE06": 6.52}}, "uniform_reversal": {"by the layered hexagonal structure": {"motion": "Each buckled layer flattens, and buckles the other way.", "barrier_meV_per_formula_unit": {"r²SCAN+rVV10": 165.3, "r²SCAN": 163.4, "PBEsol": 159.3, "LDA": 168.0, "HSE06": 164.3}, "polarisation_uC_per_cm2": {"r²SCAN+rVV10": 93.7, "r²SCAN": 93.5, "PBEsol": 93.3, "LDA": 95.3}, "steepest_slope_as_a_field_there_and_back_MV_per_cm": {"r²SCAN+rVV10": [32.6, 38.3], "r²SCAN": [32.3, 38.7], "PBEsol": [31.5, 37.8], "LDA": [32.7, 40.2]}, "reversed_state's_energy_meV_per_formula_unit": {"r²SCAN+rVV10": 2.3, "r²SCAN": 3.5, "PBEsol": 1.8, "LDA": 0.2}, "r²SCAN+rVV10": {"anions'_mean_travel_against_the_cations_A": 1.02, "effective_charge_of_an_anion_over_that_travel_e": -2.0, "images": {"charge_switched_uC_per_cm2": [0.0, 2.7, 8.4, 17.7, 38.6, 64.9, 92.2, 118.5, 144.8, 167.1, 179.1, 183.9, 187.4], "energy_meV_per_formula_unit": [0.0, 3.0, 18.8, 51.8, 105.4, 152.1, 165.3, 157.1, 121.9, 69.7, 34.6, 11.6, 2.3], "largest_force_left_eV_per_A": 0.06}}, "top": {"r²SCAN+rVV10": {"a_A": 3.056, "c_A": 4.381, "c_over_a": 1.434, "mean_u": 0.4976, "least_and_most_buckling_of_a_column_A": [-0.01, 0.04], "volume_per_cation_site_A3": 17.71, "by_element": {"Be": {"coordination": 3.2, "bond_A": 1.625, "bader_charge_e": 1.76}, "Mg": {"coordination": 4.5, "bond_A": 1.98, "bader_charge_e": 1.74}, "O": {"coordination": 2.6, "bond_A": 1.676, "bader_charge_e": -1.75}}}, "gap_eV": {"r²SCAN+rVV10": 4.92, "HSE06": 5.94}}}}, "lowest_free_path_found": {"search": "PET-MAD relaxed 10 paths, towards 1 reversed state. The one that was kept, by its r²SCAN+rVV10 top, began as the route by the layered hexagonal structure, taken by single columns. It has 10 high summits in PET-MAD, of which r²SCAN+rVV10 refined 1.", "barrier_meV_per_formula_unit": {"r²SCAN+rVV10": 27.5, "HSE06": 21.1}, "PET-MAD": {"deepest_well_on_the_way_under_both_polar_states_meV_per_formula_unit": 5}, "r²SCAN+rVV10": {"barrier_eV_per_cell": 1.32, "barrier_over_the_lowest_uniform_one": 0.17, "columns_at_the_top": {"under a fifth of the way": 8, "on their way": 1, "over four fifths of the way": 15}}, "top": {"r²SCAN+rVV10": {"a_A": 2.951, "c_A": 4.71, "c_over_a": 1.596, "mean_u": 0.5341, "least_and_most_buckling_of_a_column_A": [-0.73, 0.7], "volume_per_cation_site_A3": 17.76, "by_element": {"Be": {"coordination": 3.8, "bond_A": 1.663, "bader_charge_e": 1.76}, "Mg": {"coordination": 4.1, "bond_A": 1.94, "bader_charge_e": 1.73}, "O": {"coordination": 3.2, "bond_A": 1.719, "bader_charge_e": -1.75}}}, "gap_eV": {"r²SCAN+rVV10": 5.05, "HSE06": 6.1}}}, "changes": {"from": "BeO, stress-free", "the barrier to uniform reversal by the layered hexagonal structure, in meV per formula unit": {"r²SCAN+rVV10": -137.5, "r²SCAN": -109.6, "PBEsol": -138.2, "HSE06": -122.4, "methods_agree_on_the_sign": "yes among these, but there is no value in LDA", "note": "The other case's record lists a doubt on this."}, "the barrier on the lowest free path found, in meV per formula unit": {"r²SCAN+rVV10": -34.8, "HSE06": -35.5, "methods_agree_on_the_sign": "yes among these, but there is no value in r²SCAN, PBEsol and LDA"}, "the polarisation that reverses by the layered hexagonal structure, in μC/cm²": {"r²SCAN+rVV10": -30.7, "r²SCAN": -30.5, "PBEsol": -30.5, "LDA": -31.2, "methods_agree_on_the_sign": "yes"}}, "r²SCAN+rVV10_structure_at_the_top_by_the_layered_hexagonal_structure": {"cell_A": [[9.167, 0.0, 0.0], [0.0, 10.585, 0.0], [0.0, 0.0, 8.762]], "fractional_positions": {"Be": "0.0050 0.0102 0.9919; 0.1606 0.2395 0.9729; 0.0047 0.0002 0.4445; 0.1531 0.2533 0.4756; 0.9983 0.1812 0.7138; 0.1425 0.4070 0.7205; 0.9886 0.6718 0.2132; 0.1176 0.9051 0.2237; 0.9822 0.4883 0.4712; 0.9633 0.6322 0.7220; 0.1678 0.9403 0.7192; 0.3568 0.1836 0.2248; 0.4900 0.4214 0.2184; 0.5136 0.2611 0.4847; 0.5044 0.7436 0.9594; 0.5307 0.9248 0.2333; 0.4780 0.8947 0.7232; 0.8295 0.2462 0.0253; 0.6564 0.0341 0.5350; 0.8338 0.2487 0.4276; 0.7024 0.1846 0.7332; 0.8328 0.4075 0.7231; 0.6558 0.4993 0.9838; 0.8327 0.8957 0.2542; 0.6742 0.4942 0.4644; 0.8381 0.7282 0.5179; 0.6685 0.6483 0.7152; 0.8846 0.9552 0.6871", "Mg": "0.0136 0.1538 0.2287; 0.1569 0.4055 0.2231; 0.9838 0.4852 0.9669; 0.1502 0.7746 0.9542; 0.1281 0.7689 0.4827; 0.3514 0.0015 0.9928; 0.5128 0.2562 0.9700; 0.3502 0.0189 0.4547; 0.3336 0.1731 0.7226; 0.5098 0.4189 0.7225; 0.3196 0.5016 0.9713; 0.3225 0.6805 0.2298; 0.3224 0.4881 0.4713; 0.5141 0.7566 0.4828; 0.3141 0.6711 0.7109; 0.6973 0.9949 0.9160; 0.6514 0.1456 0.2282; 0.8176 0.4251 0.2240; 0.8288 0.7510 0.9311; 0.6632 0.6743 0.2260", "O": "0.9668 0.9795 0.2317; 0.1994 0.2263 0.2485; 0.9902 0.1641 0.4537; 0.1282 0.4056 0.4516; 0.0342 0.0314 0.7038; 0.1421 0.2608 0.6981; 0.0019 0.1669 0.9890; 0.1562 0.3860 0.9893; 0.9920 0.5260 0.2069; 0.1295 0.7529 0.2203; 0.9826 0.6353 0.5180; 0.1667 0.9435 0.4043; 0.9875 0.4754 0.7335; 0.1552 0.7949 0.7163; 0.0035 0.6557 0.9165; 0.1579 0.9448 0.0350; 0.4180 0.0376 0.2200; 0.4901 0.2739 0.2080; 0.3506 0.2015 0.4957; 0.5221 0.4123 0.4923; 0.3292 0.9845 0.7249; 0.5410 0.2349 0.7398; 0.3164 0.1793 0.9518; 0.5086 0.4354 0.9494; 0.3409 0.4964 0.2238; 0.4925 0.7849 0.2340; 0.3186 0.6743 0.4726; 0.5286 0.9373 0.5360; 0.2946 0.4841 0.7185; 0.5159 0.7305 0.7041; 0.3420 0.6875 0.9683; 0.5203 0.8949 0.9163; 0.6872 0.9646 0.2515; 0.8348 0.2462 0.2266; 0.6629 0.1741 0.4582; 0.8294 0.4103 0.4530; 0.7315 0.0359 0.6998; 0.8460 0.2590 0.7214; 0.6913 0.1603 0.9946; 0.7987 0.4020 0.9926; 0.6312 0.4969 0.2289; 0.8499 0.7523 0.2254; 0.6893 0.6514 0.4584; 0.8931 0.8892 0.5128; 0.6964 0.5010 0.7170; 0.8155 0.7207 0.7162; 0.6483 0.6574 0.9820; 0.8861 0.9233 0.9203"}}, "notes_on_the_results": {"doubts": ["r²SCAN+rVV10 found no saddle near the free path's top, which was only relaxed across PET-MAD's path, and wasn't relaxed in other functionals.", "The free path's top lies at 1.63 eV a cell in PET-MAD and 1.32 in r²SCAN+rVV10, where an atom has moved 0.70 Å from the path. So the search is a poor guide here, and it wasn't tested that this saddle still joins the two states."]}, "run_times": ["one route's r²SCAN+rVV10 relaxations and elastic bands in our DFT code, with starts and steps from PET-MAD (96 atoms): 774 s on 8 vCPUs (AMD EPYC 9755).", "a search for paths with PET-MAD, and its r²SCAN+rVV10 saddles in our DFT code, 2 runs (96 atoms): 2,550 to 4,596 s each on 16 vCPUs (AMD EPYC 9755, Intel Xeon 6975P-C).", "r²SCAN+rVV10 single points in our DFT code, with a search for lower electronic states and Bader charges (96 atoms): 395 s on 8 vCPUs (AMD EPYC 9755).", "the phases, bands and saddle relaxed again in r²SCAN, in our DFT code, with steps from PET-MAD (96 atoms): 366 s on 8 vCPUs (AMD EPYC 9755).", "r²SCAN single points in our DFT code, with a search for lower electronic states (96 atoms): 52 s on 8 vCPUs (AMD EPYC 9755).", "the phases, bands and saddle relaxed again in PBEsol, in our DFT code, with steps from PET-MAD (96 atoms): 298 s on 8 vCPUs (AMD EPYC 9755).", "PBEsol single points in our DFT code, with a search for lower electronic states (96 atoms): 50 s on 8 vCPUs (AMD EPYC 9755).", "the phases, bands and saddle relaxed again in LDA, in our DFT code, with steps from PET-MAD (96 atoms): 428 s on 8 vCPUs (AMD EPYC 9755).", "LDA single points in our DFT code, with a search for lower electronic states (96 atoms): 37 s on 8 vCPUs (AMD EPYC 9755).", "HSE06 single points in our DFT code, with a search for lower electronic states (96 atoms): 25 s on one H100.", "r²SCAN+rVV10 single points in our DFT code, with a search for lower electronic states and Berry phases (96 atoms): 147 s on 8 vCPUs (AMD EPYC 9755).", "r²SCAN single points in our DFT code, with a search for lower electronic states and Berry phases (96 atoms): 102 s on 8 vCPUs (AMD EPYC 9755).", "PBEsol single points in our DFT code, with a search for lower electronic states and Berry phases (96 atoms): 74 s on 8 vCPUs (AMD EPYC 9755).", "LDA single points in our DFT code, with a search for lower electronic states and Berry phases (96 atoms): 97 s on 8 vCPUs (AMD EPYC 9755)."]}